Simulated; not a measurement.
{"formula": "BaTiO3", "space_group": "P4mm", "property": "the elastic constants, and the bulk, shear and Young's moduli", "method": {"name": "small strains, starting from the crystal as relaxed in BEEF-vdW", "program": "VASP 6.6.1", "run_in": "BEEF-vdW", "as_run": ["VASP strained the relaxed crystal, in BEEF-vdW."], "in_general": "The cell is strained slightly along each independent direction, its atoms are relaxed, and the elastic constants are read from the stresses, in the ground state's own method and magnetic order. The moduli are Hill's means for a dense polycrystal at 0 K. They say how a perfect crystal gives at first, and nothing of when it yields or breaks. Our DFT code, VASP or ABINIT gives the forces and stresses, and our own scripts fit the constants to them. Outside our DFT code they also relax the atoms, and they correct VASP's stress for its cutoff."}, "notes": ["VASP strained the relaxed crystal, in BEEF-vdW."], "caution": "Some of these results are doubtful; see the notes after them.", "values": {"bulk_modulus_in_GPa": null, "shear_modulus_in_GPa": null, "Young's_modulus_in_GPa": null}, "structure": {"cell": {"a": 3.993, "c": 4.253}, "sites": [["Ba", "1a", 0, 0, 0], ["Ti", "1b", 0.5, 0.5, 0.4812], ["O", "1b", 0.5, 0.5, 0.0574], ["O", "2c", 0.5, 0, 0.5332]], "relaxed_in": "BEEF-vdW", "starting_structure": "a measured one from the Crystallography Open Database"}, "notes_on_the_results": {"notes": ["Stiffness: no reliable result. Two cells with opposite strains lie on average 1.18 meV per atom lower than they would if their stress were linear in the strain, so the stresses give no reliable elastic constants. That happens where the atoms are about to shift off their places, and any strain of that kind tips them.", "A linear fit to the stresses all the same gives, in GPa, C₁₁ = 245, C₁₂ = 101, C₁₃ = 73.1, C₃₃ = 80.0, C₄₄ = 46.3, C₆₆ = 116 (atoms relaxed under strains of about 1%, x along a and y in the plane of a and b). Hill's mean of those gives a bulk modulus of 99.0 GPa and a shear modulus of 54.9 GPa. These numbers may be far off, and don't count as results."]}, "run_times": {"this_calculation": ["The learned potential PET-OMat, finite-difference Hessian to precondition DFT's relaxation, 5 runs (5 atoms): 8 to 10 s each on 4 vCPUs, summing to 45 s.", "VASP, BEEF-vdW relaxation in a fixed cell for the elastic constants, 5 runs (5 atoms, 250 k-points): from 36 s (3 steps) to 13 min (11 steps) on 16 vCPUs, summing to 21 min.", "Together these used 5.6 vCPU-hours."]}}